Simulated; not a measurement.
{"property": "energy of a planar fault", "host": "CoAl", "host_structure": "B2", "fault": "antiphase boundary on (1 1 0), with a shift of 1/2[1 -1 1]", "series": ["The antiphase boundary on (1 1 0), with a shift of 1/2[1 -1 1] in B2 crystals", "Planar faults in B2 CoAl"], "definition": "The energy is the excess over the perfect crystal, for each unit of the fault's area. As it relaxed, its two sides moved 0.6 Å sideways from the ideal structure's.", "method": "r²SCAN, with plane waves and PAW, in a periodic cell of 24 atoms with no vacuum, and one fault in its 24 Å. The learned potential PET-MAD relaxed 4 shaken starts, and 4 in cells doubled in the plane. r²SCAN relaxed the ideal structure, the potential's lowest and a shake of the best, with the atoms and the cell's third vector free. No atom was added or removed. The plane waves faded out smoothly about a cutoff of 510 eV, with Gaussian smearing of 0.2 eV, and energies are taken to zero width. It was relaxed on 15×10×2 (generalised) k-points, and its energy is on 29×20×4 (generalised). r²SCAN gives the perfect crystal a moment of up to 0.16 μB an atom, though it isn't a magnet, so every run was without spin. PBEsol, RPBE and LDA repeated it as single points on r²SCAN's structures, at 390, 390 and 390 eV. The structures were scaled by 1.000 for PBEsol, 1.018 for RPBE and 0.989 for LDA, which brings the pure host to that functional's own volume. There is no spin–orbit coupling, and no vibration or temperature. Neighbours are listed out to 2.98 Å, or to 1.22 times the nearest one's distance if that is more.", "known_errors": "This method missed its check against measurements. On 15 faults in eight ordered metals the median error was 41% (57 mJ/m²), 13 were too high, seven of them twofold or more, and only 52 of 75 pairs were in the right order. Cells half as long again moved 14 faults' energies by 1.2 mJ/m² (0.5%) on average, and at most by 9 (2.5%). A search with about three times the starts changed none of 19 boundaries drawn at random. A metal's expansion is an estimate, corrected by the finer mesh's stress and a guessed stiffness, and can differ by 0.05 Å from its relaxed structure's.", "fault_energy_mJ_per_m2": {"r2SCAN": 1241, "PBEsol": 1076, "RPBE": 957, "LDA": 1129}, "agreement": "The methods agree on the sign. They span 284, or 26% of their mean size.", "at_the_fault_r2SCAN": {"energy_for_each_cell_of_the_plane_meV": 873.4, "area_of_that_cell_ang2": 11.27, "on_the_coarser_mesh_mJ_per_m2": 1245, "expansion_along_the_normal_ang": 0.17, "nearest_inequivalent_atoms": [{"element": "Co", "height_ang": -5.07, "neighbours_ang": "2 Al at 2.439, 4 Al at 2.446, 2 Al at 2.469, 1 Co at 2.804, 2 Co at 2.819, 3 Co at 2.824", "bader_charge_e": -2.06}, {"element": "Al", "height_ang": -5.06, "neighbours_ang": "2 Co at 2.424, 4 Co at 2.446, 2 Co at 2.450, 3 Al at 2.822, 2 Al at 2.828, 1 Al at 2.848", "bader_charge_e": 2.11}, {"element": "Co", "height_ang": -3.09, "neighbours_ang": "2 Al at 2.424, 2 Al at 2.441, 2 Al at 2.450, 2 Al at 2.460, 1 Co at 2.796, 1 Co at 2.804, 1 Co at 2.817, 2 Co at 2.823, 1 Co at 2.903", "bader_charge_e": -2.14}, {"element": "Al", "height_ang": -3.04, "neighbours_ang": "4 Co at 2.439, 2 Co at 2.450, 2 Co at 2.469, 1 Al at 2.758, 2 Al at 2.823, 1 Al at 2.830, 2 Al at 2.847", "bader_charge_e": 2.1}, {"element": "Al", "height_ang": -1.08, "neighbours_ang": "2 Co at 2.438, 2 Co at 2.453, 2 Co at 2.460, 1 Co at 2.493, 2 Al at 2.698, 1 Al at 2.758, 2 Al at 2.823, 1 Al at 2.846", "bader_charge_e": 1.96}, {"element": "Co", "height_ang": -1.06, "neighbours_ang": "4 Al at 2.438, 2 Al at 2.453, 1 Al at 2.493, 2 Co at 2.672, 1 Co at 2.796, 2 Co at 2.823, 1 Co at 2.903", "bader_charge_e": -1.98}, {"element": "Al", "height_ang": 3.06, "neighbours_ang": "4 Co at 2.439, 2 Co at 2.450, 2 Co at 2.469, 1 Al at 2.758, 2 Al at 2.823, 1 Al at 2.830, 2 Al at 2.847", "bader_charge_e": 2.1}]}, "starts_on_the_coarser_mesh_r2SCAN": [{"start": "the ideal structure", "atoms": 24, "energy_mJ_per_m2": 1474, "sideways_move_from_the_ideal_ang": 0.0}, {"start": "the potential's lowest", "atoms": 24, "energy_mJ_per_m2": 1245, "sideways_move_from_the_ideal_ang": 0.58, "ended": "as the one given"}, {"start": "a shake of the best", "atoms": 24, "energy_mJ_per_m2": 1246, "sideways_move_from_the_ideal_ang": 0.57}], "perfect_crystal_r2SCAN": {"space_group": "Pm-3m (221)", "unstrained_cell_to_which_the_indices_refer": {"a_ang": 2.823, "b_ang": 2.823, "c_ang": 2.823, "alpha": 90.0, "beta": 90.0, "gamma": 90.0}, "bulk_modulus_at_fixed_shape_and_sites_GPa": 198, "atoms": [{"element": "Co", "neighbours_ang": "8 Al at 2.445, 6 Co at 2.823", "bader_charge_e": -2.12}, {"element": "Al", "neighbours_ang": "8 Co at 2.445, 6 Al at 2.823", "bader_charge_e": 2.12}]}, "structure_r2SCAN": {"space_group": "C2/m (12)", "cell_ang": [[2.823, 0.0, 0.0], [0.0, 3.993, 0.0], [-1.412, -1.419, 24.125]], "atoms_ang": ["Co 0.002 1.714 0.925", "Al 1.414 -0.283 0.926", "Co 0.002 -0.283 2.921", "Al 1.414 1.713 2.922", "Co 0.002 1.712 4.914", "Al 1.414 -0.285 4.921", "Co 0.002 -0.287 6.910", "Al 1.414 1.707 6.917", "Co 0.002 1.700 8.888", "Al 1.414 -0.302 8.936", "Co 0.002 -0.372 10.921", "Al 1.414 1.633 10.902", "Co 1.414 0.385 13.059", "Al 0.002 2.372 13.078", "Co 1.414 2.305 15.092", "Al 0.002 0.314 15.044", "Co 1.414 0.300 17.070", "Al 0.002 2.298 17.063", "Co 1.414 2.293 19.066", "Al 0.002 0.298 19.059", "Co 1.414 0.296 21.059", "Al 0.002 2.293 21.058", "Co 1.414 2.292 23.055", "Al 0.002 0.295 23.054"]}, "run_times": ["r²SCAN relaxation of the perfect crystal, in the DFT code (2 atoms): 21 s on 8 vCPUs (AMD EPYC).", "a search of a boundary's structures on the learned potential PET-MAD (24 atoms): 32 s on 16 vCPUs (AMD EPYC).", "r²SCAN relaxation of a fault, with single points of it and of the perfect crystal, in the DFT code (24 atoms): 317 s on 16 vCPUs (AMD EPYC).", "PBEsol search for the perfect crystal's volume, in the DFT code (2 atoms): 4 s on 8 vCPUs (AMD EPYC).", "PBEsol single points on r²SCAN's structures, in the DFT code (24 atoms): 32 s on 16 vCPUs (AMD EPYC).", "RPBE search for the perfect crystal's volume, in the DFT code (2 atoms): 7 s on 8 vCPUs (AMD EPYC).", "RPBE single points on r²SCAN's structures, in the DFT code (24 atoms): 37 s on 16 vCPUs (AMD EPYC).", "LDA search for the perfect crystal's volume, in the DFT code (2 atoms): 5 s on 8 vCPUs (AMD EPYC).", "LDA single points on r²SCAN's structures, in the DFT code (24 atoms): 31 s on 16 vCPUs (AMD EPYC)."]}